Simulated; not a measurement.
{"formula": "Ba3SnO", "space_group": "Imma", "property": "relaxed structure and formation energy", "method": {"name": "r²SCAN+rVV10", "program": "dft", "known_error": "On compounds with a large volume per atom in our tests, it missed measured formation enthalpies by 0.06 eV per atom and volumes by 1.7% on average. Its competing phases and elements may have used one too. Put on one zero, their energies agreed within 0.13 meV per atom in nine of ten, but about one magnetic run in fifty ended in another state."}, "notes": ["A learned potential took the relaxation's first steps, and DFT finished it. No distortion of lower symmetry was looked for, except any that an order of spins or orbitals brings, so the crystal may be unstable against one.", "The values with spin–orbit coupling rest on a further run, with no atom moved. All the others leave it out.", "The hull is built from a list of measured and predicted phases of these elements, in the same method. Most of those were relaxed by a learned potential and then loosely by DFT, which in a few left the potential's cell as it was.", "The states at the Fermi level are averaged over about 0.1 eV.", "A label such as Ba1 counts that element's sites, in the structure's order.", "The formation energy is relative to bcc Ba, grey Sn and O₂ molecules."], "caution": "Some of these results are doubtful; see the notes after them.", "values": {"formation_energy_eV_per_atom": -1.675, "energy_above_hull_meV_per_atom": 0, "cohesive_energy_eV_per_atom": 4.27, "band_gap_eV": 0.0, "states_at_fermi_level_per_eV_per_atom": 0.02, "unenhanced_sommerfeld_coefficient_mJ_per_K2_per_mol_of_atoms": 0.05, "density_g_per_cm3": 5.65, "volume_Å3_per_atom": 32.14, "magnetic_order": "none", "formation_energy_with_spin_orbit_eV_per_atom": -1.677, "band_gap_with_spin_orbit_eV": 0.0, "states_at_fermi_level_with_spin_orbit_per_eV_per_atom": 0.005, "dimensions_of_bonding": 3, "is_polar": false, "nearest_neighbours_Å": {"Ba–O": 2.72, "Ba–Sn": 3.67}, "neighbours": {"Ba1": "2 O at 2.72 Å (173° apart), 4 Sn (1 at 3.67, 2 at 3.85 and 1 at 4.02 Å) and 8 Ba at 3.85 Å", "Ba2": "2 O at 2.72 Å (175° apart), 4 Sn (2 at 3.76 and 2 at 3.93 Å) and 8 Ba (2 at 3.84, 4 at 3.85 and 2 at 3.86 Å)", "Sn": "12 Ba at 3.67 to 4.02 Å [cuboctahedron]", "O": "6 Ba at 2.72 Å [OBa₆ octahedron]"}, "lowest_mixture_of_other_formulas": [{"formula": "Ba2Sn", "space_group": "Pnma", "share_of_atoms": 0.6, "formation_energy_eV_per_atom": -0.788, "structure_is_from": "the Materials Project"}, {"formula": "BaO", "space_group": "Fm-3m", "share_of_atoms": 0.4, "formation_energy_eV_per_atom": -2.831, "structure_is_from": "the Materials Project"}], "energy_above_that_mixture_meV_per_atom": -70}, "measured": ["Measured at an unlisted temperature, in space group Pm-3m: a = 5.448 Å (Widera and Schäfer, Materials Research Bulletin 15, 1805, 1980; COD 1525465). The relaxed volume is 0.6% smaller. The relaxed crystal is less symmetric than the measured one: its atoms are displaced by up to 0.18 Å. The measured crystal has half as many atoms in its primitive cell.", "Measured on Ba3SnO (Pm-3m): volume 32.34 Å³/atom (diffraction)."], "structure": {"cell": {"a": 7.687, "b": 10.868, "c": 7.695}, "sites": [["Ba", "4e", 0, 0.25, 0.0229], ["Ba", "8g", 0.25, 0.5115, 0.25], ["Sn", "4e", 0, 0.25, 0.5002], ["O", "4a", 0, 0, 0]], "relaxed_in": "r²SCAN+rVV10", "before_relaxation": {"source": "a calculated one from the Alexandria database", "space_group": "Imma", "cell": {"a": 7.812, "b": 11.04, "c": 7.832}, "sites": [["Ba", "4e", 0, 0.25, 0.038], ["Ba", "8g", 0.25, 0.5193, 0.25], ["Sn", "4e", 0, 0.25, 0.5014], ["O", "4a", 0, 0, 0]]}}, "notes_on_the_results": {"notes": ["Another structure of this formula, a measured one (COD 1525465) in space group Pm-3m, lies 1 meV per atom above the crystal, which counts as a tie, and has nearly the same volume.", "No moments survive from a start with parallel spins.", "It has no gap, as the valence and conduction bands overlap, by at least 0.23 eV.", "With spin–orbit coupling it has no gap, as the valence and conduction bands touch. Without it there is none, as they overlap by at least 0.23 eV.", "Its bands, in r²SCAN+rVV10, touch or overlap only slightly, and that functional can close a real gap."]}, "run_times": {"relaxation_and_ground_state": ["The learned potential PET-MAD, first guess at the structure, which DFT may not use (10 atoms): 11 s on 4 vCPUs (Intel Xeon).", "r²SCAN+rVV10 single point, 2 runs (10 atoms): 11 s (5×5×5 k-mesh, light settings) and 12 s (3×3×3 k-mesh, spin-polarised) on 4 vCPUs (AMD EPYC).", "r²SCAN+rVV10 single point, 2 runs (10 atoms): 8 s (5×5×5 k-mesh, spin-polarised, light settings) and 11 s (300 k-points) on 16 vCPUs (AMD EPYC).", "r²SCAN+rVV10 relaxation (10 atoms, 5×5×5 k-mesh, 5 steps): 12 s on 16 vCPUs (AMD EPYC).", "r²SCAN+rVV10 single point with band energies, 3 runs (10 atoms, 5×5×5 k-mesh): from 7 s (bands at 21 k-points) to 29 s (bands at 370 k-points) on 16 vCPUs, summing to 49 s.", "r²SCAN+rVV10 single point with density of states (10 atoms, 4×4×4 k-mesh, 8×8×8 k-mesh for the density of states): 12 s on 16 vCPUs (AMD EPYC).", "r²SCAN+rVV10+SOC single point with density of states (10 atoms, 4×4×4 k-mesh, 8×8×8 k-mesh for the density of states): 84 s on 16 vCPUs (AMD EPYC).", "r²SCAN+rVV10+SOC single point with band energies, 2 runs (10 atoms, 4×4×4 k-mesh): 14 s (with a search for the band edges over many further k-points) and 16 s (bands at 12 k-points) on 16 vCPUs (AMD EPYC).", "Together these used 57 vCPU-minutes."]}}